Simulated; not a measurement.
{"formula": "Ta2NbIr", "space_group": "P4_2/mmc", "property": "electric field gradients and quadrupole couplings", "method": {"name": "r²SCAN", "program": "dft", "known_error": "These runs use's own PAW data, which differ from the ground state's."}, "notes": ["The gradients are for atoms at rest. Vzz is the tensor's principal value of largest size. A coupling is the size of eQVzz/h, for the isotope's tabulated quadrupole moment Q (Stone, IAEA, INDC(NDS)-0833, 2021).", "Spin–orbit coupling is left out, which can move the gradients at and beside Ta and Ir. In our tests it moved some heavy elements' by next to nothing, and Bi's in Bi₂Se₃ by over half."], "caution": "Some of these results are doubtful; see the notes after them.", "values": {"sites": {"Ta": {"Vzz_1e21_V_per_m2": 12.6, "asymmetry": 0.46, "isotope": "181Ta", "quadrupole_coupling_size_MHz": 962, "highest_NQR_line_MHz": 202}, "Nb": {"Vzz_1e21_V_per_m2": 9.38, "asymmetry": 0.0, "isotope": "93Nb", "quadrupole_coupling_size_MHz": 72.6, "highest_NQR_line_MHz": 12.1}, "Ir": {"Vzz_1e21_V_per_m2": 4.07, "asymmetry": 0.73, "Vzz_axis": "at right angles to c", "isotope": "191Ir", "quadrupole_coupling_size_MHz": 80.3, "highest_NQR_line_MHz": 43.6}}}, "structure": {"cell": {"a": 5.16, "c": 5.11}, "sites": [["Ta", "4j", 0.2494, 0, 0], ["Nb", "2f", 0.5, 0.5, 0.25], ["Ir", "2c", 0, 0.5, 0]], "relaxed_in": "r²SCAN", "starting_structure": "a calculated one from the Open Quantum Materials Database"}, "ground_state": {"method": "r²SCAN", "program": "dft", "energy_above_hull_meV_per_atom": 0, "magnetic_order": "none"}, "notes_on_the_results": {"notes": ["By Löwdin's projections in the DFT code, Ir's d orbitals hold 7.79 electrons, and dxy + dx²−y² − (dxz + dyz)/2 − dz² is 0.00, with z along the axis of Vzz. These counts move charge from anions to cations, so they compare only between sites with like neighbours, and to about 0.03 electron. A positive imbalance makes Vzz more positive, but uneven p orbitals, which aren't counted, often outweigh it.", "The gradient at Ir is less sure than the known error says.", "At Ta and Nb, a coarser mesh of k-points may change the gradient by up to a quarter, or by 0.04 × 10²¹ V/m² where it is small."]}, "run_times": {"this_property": ["r²SCAN single point with electric field gradients (8 atoms, 2,816 k-points): 82 s on 4 vCPUs (Intel Xeon).", "r²SCAN single point with electric field gradients on a coarser k-mesh as a check (8 atoms, 1,372 k-points): 64 s on 4 vCPUs (Intel Xeon).", "r²SCAN single point (8 atoms, 640 k-points): 20 s on 4 vCPUs (AMD EPYC).", "Together these used 11 vCPU-minutes."]}}